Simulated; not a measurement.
{"formula": "KCoH3", "space_group": "P6_3/mmc", "property": "magnetocrystalline anisotropy and orbital moments", "method": {"name": "r²SCAN with spin–orbit coupling, by second variation with a local stand-in for r²SCAN's exchange–correlation kernel in the spins' response", "program": "dft", "known_error": "On 20 ferromagnetic metals in our tests, given their measured structures and orders, it had the measured easy direction for 15 and the anisotropy constant within a factor of two for 10, but another order can reverse its sign."}, "notes": ["These values belong to the calculated collinear order, which may well not be the real one, and another order would have others.", "The finest k-mesh has 1,280 points, with 139 empty bands and a smearing of 0.1 eV.", "The remaining notes are on the crystal's structure and ground state.", "r²SCAN can give a metal moments that are too large, or that the real one lacks, and can choose the wrong order."], "caution": "Some of these results are doubtful; see the notes after them.", "values": {"anisotropy_constant_MJ_per_m3": null}, "structure": {"cell": {"a": 5.58, "c": 4.571}, "sites": [["K", "2c", "1/3", "2/3", 0.25], ["Co", "2a", 0, 0, 0], ["H", "6h", 0.8726, 0.7452, 0.25]], "relaxed_in": "r²SCAN", "starting_structure": "a calculated one, made by putting other elements into a structure from the Materials Project or the Crystallography Open Database and relaxing it with the learned potential PET-OMat"}, "ground_state": {"method": "r²SCAN", "program": "dft", "energy_above_hull_meV_per_atom": 0, "magnetic_order": "antiferromagnetic", "kind_of_order_is_decided_in_this_method": false}, "notes_on_the_results": {"notes": ["None of the figures below is given as a value, since r²SCAN loses the gap that the crystal has in its ground state.", "Spin–orbit coupling is added to the collinear state by second variation. In r²SCAN the spin moments within atomic spheres are Co ±0.95 μB.", "The spins come out lying in the plane at right angles to c. Along c they cost 0.176 meV per magnetic atom more, so K = −0.46 MJ/m³, to within about 0.08 from the k-points and their smearing. The order has less symmetry than the crystal, and this is for the domain whose spins are reversed by the shortest step along [110] and kept by that along a.", "Orbital moments within atomic spheres, in second variation, with the spins along c and then along a, and positive where parallel to the atom's spin: Co 0.019 and 0.033 μB.", "In the calculated order, spins are parallel out to 4.57 Å, and opposed in 2/3 of the Co–Co pairs at 5.58 Å and in 2/3 at 6.03 Å. The real crystal's pattern can be another.", "The remaining notes are on the crystal's structure and ground state.", "The magnetic order is undecided, since the lowest states are too close to rank with confidence.", "The ground state's bands, in r²SCAN, touch or overlap only slightly, and that functional can close a real gap."]}, "run_times": {"this_property": ["r²SCAN single point with force-theorem magnetic anisotropy, 2 runs (20 atoms, 160 k-points, spin-polarised): 66 s and 3.7 min (1,280-point k-mesh for the non-self-consistent bands) on 16 vCPUs (Intel Xeon).", "pymatgen, Ewald sums of magnetic dipoles: 2 s on 4 vCPUs (AMD EPYC).", "Together these used 77 vCPU-minutes."]}}